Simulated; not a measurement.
{"formula": "YCuOSe", "space_group": "P4/nmm", "property": "self-trapping of a carrier as a small polaron", "of": {"carrier": "hole"}, "method": {"name": "r²SCAN supercell at one k-point, searched from several distortions in PBEsol, with the carrier's self-interaction avoided by taking its energy from an orbital of the distorted, neutral cell and its forces from a run with a twentieth of it", "program": "VASP 6.6.1, with our DFT code for the permittivities", "known_error": "In 34 cases in oxides and halides, of which only three were free holes, it agreed with measurement on whether a carrier traps itself."}, "notes": ["A starting distortion around a single atom was calculated for Cu, Se and O, and for no other element.", "The remaining notes are on the crystal's structure and ground state.", "r²SCAN puts Cu's and Ag's filled d levels too high, so such a compound's gap is typically 0.6 to 1.1 eV too narrow, and can close."], "values": {"trapping_energy_eV": 0.0}, "structure": {"origin_choice": 2, "cell": {"a": 3.872, "c": 8.737}, "sites": [["Y", "2c", 0.25, 0.25, 0.3723], ["Cu", "2a", 0.75, 0.25, 0], ["O", "2b", 0.75, 0.25, 0.5], ["Se", "2c", 0.25, 0.25, 0.8185]], "relaxed_in": "r²SCAN", "starting_structure": "a calculated one from the Materials Cloud three-dimensional crystals database, as copied in the data set Massive Atomic Diversity"}, "ground_state": {"method": "r²SCAN", "program": "our DFT code", "energy_above_hull_meV_per_atom": 13, "magnetic_order": "none"}, "notes_on_the_results": {"notes": ["The supercell has 64 atoms, and its images lie 11.0 Å apart. In that cell, at one mean-value k-point, away from Γ, VASP relaxed six starting distortions with PBEsol, in which none bound the hole, and then the likeliest of them with r²SCAN. In r²SCAN, at that k-point, the undistorted cell's highest filled orbital is 55% on Cu, 37% on Se and 6% on Y, counting only what lies within spheres about the atoms.", "No self-trapped hole was found. From the likeliest starting structure it spread too far to count as localised in both functionals, even when the forces that it exerts on the atoms were artificially increased. So the trapping energy is given as 0. A large polaron, wider than the cell, isn't ruled out."]}, "run_times": {"this_property": ["Our DFT code, r²SCAN single point (8 atoms, 72 k-points): 7 s on 4 vCPUs (AMD EPYC).", "Our DFT code, r²SCAN DFPT Γ-point phonons, permittivity and Born charges with their ground state (8 atoms, 100 k-points, further k-points of its own for the field's response): 24 s on 16 vCPUs (AMD EPYC)."]}}